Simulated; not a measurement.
{"formula": "Sc6GeTe2Se3", "space_group": "C2/m", "property": "optical response and colour of a metal", "method": {"name": "r²SCAN", "program": "dft", "known_error": "In our tests on 21 metals, its reflectance near 633 nm missed the measured one by 4 percentage points in the median, but by 19 to 28 in copper, TiN and AuAl₂, and in an earlier test by 38 in VN."}, "notes": ["The spectrum is that of independent particles, without local fields or spin–orbit coupling. The free electrons' damping isn't calculated, but taken as 0.1 eV. The transitions between bands are smeared by 0.1 eV, and their lifetimes, which would smooth peaks and dips, are left out.", "A reflectance is a flat surface's at normal incidence, and the colour is that of its mirror reflection in daylight. They and ε are means over polarisations. The film is free-standing and has that mean ε, and the sunlight is AM1.5G. The sphere is far smaller than the wavelength, and a value for a range is a mean over photon energy. The dip is the lowest clear local minimum from 390 to 750 nm, and its place is only rough.", "The lowest plasmon is taken as the first energy at which ε₁ rises through zero with an ε₂ under 2, or under 5 if that zero is sharp. The strongest peak of energy loss can lie far higher. Over 8 eV ε₁ often grazes zero, so the plasmon can be many eV wide, and another zero could have counted. Its energy hasn't been tested against measurement."], "values": {"unscreened_plasma_energy_of_free_electrons_eV": 3.1, "least_unscreened_plasma_energy_over_polarisations_eV": 2.91, "polarisation_of_plasmon_and_onset": "in the direction in which the crystal conducts best", "lowest_plasmon_eV": 17.5, "interband_onset_eV": null, "reflectance_percent": {"450 nm": 31, "550 nm": 30, "633 nm": 31, "650 nm": 30}, "permittivity_at_633_nm": {"ε1": 4.3, "ε2": 7.5}, "dip_in_reflectance": {"wavelength_nm": 390, "reflectance_percent": 27}, "interband_ε2": {"0.5 eV": 50, "0.75 eV": 24, "1 eV": 9.6, "1.25 eV": 6.2, "1.5 eV": 6.4, "2 eV": 7.4, "3 eV": 6.8, "5 eV": 8.3}, "colour_CIELAB": {"L*": 62, "a*": 1, "b*": -1, "C*": 1}, "sunlight_absorbed_by_an_opaque_piece_percent": 58, "daylight_through_a_10_nm_film_percent": 49, "width_of_hyperbolic_range_eV": 0.0, "absorption_of_a_small_sphere_in_water_um2_per_um3": {"400 to 700 nm": 17, "700 to 1350 nm": 14}, "mean_interband_ε2_from_800_to_2500_nm": 16}, "structure": {"cell": {"a": 6.913, "b": 11.961, "c": 6.853, "beta": 109.58}, "sites": [["Sc", "4i", 0.2134, 0, 0.7356], ["Sc", "8j", 0.2367, 0.1511, 0.2593], ["Ge", "2a", 0, 0, 0], ["Te", "4g", 0, 0.335, 0], ["Se", "2d", 0, 0.5, 0.5], ["Se", "4h", 0, 0.1756, 0.5]], "relaxed_in": "r²SCAN", "starting_structure": "a calculated one from the Alexandria database"}, "ground_state": {"method": "r²SCAN", "program": "dft", "energy_above_hull_meV_per_atom": 36, "magnetic_order": "none"}, "notes_on_the_results": {"notes": ["The free electrons' plasma energy is 3.10 eV (3.4 at 34° from c, 2.9 along b and 2.9 at 15° from a). The plasmon is given for light polarised in the direction in which the crystal conducts best. That polarisation's ε₁ first rises through zero at 1.46 eV, but with an ε₂ of 5.7 that is too damped to count as a plasmon. The lowest zero that is sharp, or has little loss, is the plasmon at 17.50 eV.", "Up to 8 eV, the mean ε₂ of the transitions between bands has local peaks of 7.7 at 2.8 eV and 8.6 at 5.2 eV. For light polarised in the direction in which the crystal conducts best, the ε₂ of the transitions between bands is already over 1 at 0.3 eV, the lowest energy that is looked at, so no onset is given. A clear window, in which it stays under 1 just above the plasmon, is looked for only where the plasmon lies under 5 eV.", "At 633 nm, depending on the polarisation, the reflectance runs from 29 to 33%, a contrast of 4 points.", "Between 0.5 and 5 eV, a small sphere of it in water absorbs with its most prominent peak at 1.31 eV, where its cross-section for each volume is 20 μm² per μm³ and ε is −3.7 + 5.8i for the polarisation that absorbs most. By 5 eV that cross-section has risen further, to 39. The sphere's plasmon needs ε₁ near −3.5 and a small ε₂.", "From 6.42 eV to 6.98 eV, ε₁ is negative for one polarisation and positive for another, and that is the widest of several such stretches. But to count as hyperbolic it has to be larger in size than ε₂ in both, and no such range is 0.05 eV wide. Within that stretch it comes nearest at 6.64 eV, where ε is −0.30 + 6.4i at 44° from c and 0.61 + 7.4i at 24° from a."]}, "run_times": {"this_property": ["r²SCAN single point with independent-particle optics (12 atoms, 294 k-points, 187 bands, k·p interpolation between the k-points): 87 s on 16 vCPUs (AMD EPYC)."]}}